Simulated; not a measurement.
{"step": "CH2C(O)CHC(CH)O* → CH2C(O)CHC(C)O* + H*", "face": "Co(0001)", "about": "Part of a network of reactions for the thermal atomic layer deposition of Co on itself. The slab was cut from the crystal at rev-vdW-DF2's lattice (a = 2.478, c = 4.003 Å), and is 6.0 Å thick, with its lowest 50% of atoms held. It's a magnet in rev-vdW-DF2, with up to 1.7 μB on an atom, and the learned potentials that proposed its structures take no spin. In rev-vdW-DF2's tests of this slab with Cl, CO and an adatom, a finer k-mesh than the energies' moved an energy of adsorption by up to 0.02 eV (1.2%), a wider cell (where the site was the same) by 0.01 eV (0.7%), and more held layers by 0.02 eV (0.9%), where the percentages are of those energies' mean size. r²SCAN+rVV10 makes the clean slab a stronger magnet than rev-vdW-DF2 does (1.80 μB an atom against 1.67), and can stand apart on it: counted from CH₄ and H₂, it puts a C atom 0.67 eV higher, against at most 0.13 on the pure metals without spin.", "method": "Plane-wave PAW DFT in our DFT code. rev-vdW-DF2 made the structures and vibrations, from starts that learned potentials proposed, and r²SCAN+rVV10, optB88-vdW and RPBE are single points on those structures. optB88-vdW is close kin to rev-vdW-DF2, so their agreement shows little, and RPBE has no dispersion, so it binds large fragments too weakly. A star marks what is adsorbed. Each fragment is alone in its cell on a clean face, where a film that grows is crowded and rough. Energies are electronic, with no zero-point energy unless they say so. The slab is Co64, with its lowest 32 atoms held, in a cell of 0.85 nm² by 22.5 Å, with a dipole correction. Its k-mesh is 2×2 shifted for structures and 3×3 shifted for energies, which are extrapolated from a Gaussian smearing of 0.2 eV. Each energy had a search for lower electronic states. rev-vdW-DF2's also tested for a magnet, and the other methods have spin only where it found one. Wavenumbers are with the slab held still, so by the reduced mass the stretch of a bond to one of its atoms is too low, by up to about half where that atom is much the lighter. Reactants and products are each at their lowest found, and apart, from runs that aren't among those timed here. Atoms count as bonded within 1.22 times the sum of their covalent radii plus 0.1 Å, and hollows of different stacking aren't told apart.", "search": "The learned potential PET-MAD began 18 scans and 40 guesses with the bonds half made, and refined the lowest, which it also tried at 24 other places. Another learned potential climbed from 32 copies of the lowest tops. DFT tried 4 of the lowest paths, and a lower one may exist. Moves between sites and conformers are taken to be faster than the step. One calculator jumped between all these structures, which is the likely cause of any warning on its trajectory's energy.", "known_errors": ["Against 15 barriers of small molecules on Ru, Rh, Ir and NiAl, derived from measurements (three are those of functionals that match molecular beams, one of them RPBE), the mean absolute error was 0.41 eV (46% of the mean size) in rev-vdW-DF2, 0.50 (55%) in r²SCAN+rVV10, 0.35 (39%) in optB88-vdW and 0.16 (18%) in RPBE. On average rev-vdW-DF2 put the 7 from the gas 0.56 eV (77%) too low, the 5 splittings on the surface 0.29 eV (31%) too low and the 3 recombinations 0.28 eV (22%) too high. In rev-vdW-DF2, 29 differences between them of over 0.2 eV (0.87 on average) were 58% off, and 86% had the right sign. So rev-vdW-DF2 missed our pass mark (0.2 eV and 25%, with differences under 50% off and 85% right in sign). RPBE met it. Trends between faces are barely tested. No measured case had a halogen, a precursor or a large ligand, or was on Mo or a silicide.", "A random 162 steps were searched again on PET-MAD alone, about three times as hard and from another seed. In rev-vdW-DF2 its top was over 0.1 eV lower (about 14% of a typical barrier) in 24, and that much higher in 11. Only 10 of the lower ones were converged saddles that lead to the products, and those were at most 0.5 eV lower.", "As a test of the program alone, VASP made r²SCAN+rVV10 single points on the same structures for 1099 steps of smaller fragments without spin. Its barriers differed from our DFT code's by a mean 0.004 eV (0.6% of their mean size), and by at most 0.03."], "outcome": "The top is a saddle that was converged on DFT's forces, with a negative curvature along its mode. DFT relaxations from its two sides gave the structures before and after it. Those could stop at 0.05 eV/Å, so either may be a shelf and no true minimum.", "top_above_the_reactants_eV": {"rev-vdW-DF2": 0.61, "r²SCAN+rVV10": 0.79, "optB88-vdW": 0.66, "RPBE": 0.7, "range": "0.18 eV, 26% of their mean size (0.18 eV without RPBE)"}, "reaction_energy_eV": {"rev-vdW-DF2": 0.07, "r²SCAN+rVV10": 0.25, "optB88-vdW": 0.12, "RPBE": 0.15, "range": "0.18 eV, 122% of their mean size (0.18 eV without RPBE)", "signs": "agree"}, "rates": {"about": "By transition-state theory, at kT/h over the highest in free energy of the top and the two sides, with no tunnelling, diffusion or count of equivalent paths. Where two fragments meet, a constant is per site, and is to be multiplied by both coverages. The adsorbate's atoms vibrate harmonically on a rigid slab, with imaginary modes and those under 50 cm⁻¹ raised to that, which understates the entropy of what is loosely bound.", "°C": [200, 300, 400], "forward": {"rev-vdW-DF2_zero_point_change_to_the_top_eV": -0.12, "rev-vdW-DF2_prefactor_over_the_top_at_300_°C_per_s": "9.7e+12", "log10_rate_constant_per_s": {"rev-vdW-DF2": [7.7, 8.7, 9.4], "r²SCAN+rVV10": [5.8, 7.1, 8.0], "optB88-vdW": [7.1, 8.2, 9.0], "RPBE": [6.7, 7.9, 8.7], "range": [1.9, 1.6, 1.4], "range_without_RPBE": [1.9, 1.6, 1.4]}}, "backward": {"rev-vdW-DF2_zero_point_change_to_the_top_eV": -0.03, "rev-vdW-DF2_prefactor_over_the_top_at_300_°C_per_s": "1.3e+13", "log10_rate_constant_per_s": {"rev-vdW-DF2": [7.7, 8.7, 9.4], "r²SCAN+rVV10": [7.6, 8.7, 9.4], "optB88-vdW": [7.5, 8.6, 9.3], "RPBE": [7.5, 8.5, 9.3], "range": [0.2, 0.2, 0.1], "range_without_RPBE": [0.2, 0.1, 0.1]}}}, "in_rev-vdW-DF2": {"apart": {"CH2C(O)CHC(CH)O*": "C to 3 Co; C to 1 Co (×3); O to 2 Co (×2); C to 2 Co", "CH2C(O)CHC(C)O*": "C to 3 Co; C to 1 Co (×3); O to 1 Co; C to 2 Co; O to 2 Co", "H*": "H to 3 Co"}, "along_the_path": {"before": {"eV_against_the_top_on_the_structures_mesh": -0.37, "parting_C1–H2_Å": 1.15, "bonded": "C to 3 Co; C to 1 Co (×3); O to 1 Co; C to 2 Co; O to 2 Co"}, "top": {"eV_against_the_top_on_the_structures_mesh": 0.0, "parting_C1–H2_Å": 1.65, "bonded": "C to 3 Co; H to 1 Co; C to 1 Co (×3); O to 1 Co; C to 2 Co; O to 2 Co"}, "after": {"eV_against_the_top_on_the_structures_mesh": -0.45, "parting_C1–H2_Å": 2.77, "bonded": "C to 3 Co; H to 3 Co; C to 1 Co (×2); O to 1 Co; C to 2 Co (×2); O to 2 Co"}}, "at_the_top": {"bonds_to_the_slab_Å": {"C1–Co(s)": [1.84, 1.92, 1.94], "H2–Co(s)": [1.52], "C3–Co(s)": [1.98], "O4–Co(s)": [2.0], "C5–Co(s)": [2.35], "C7–Co(s)": [1.98], "C8–Co(s)": [2.16, 2.26], "O11–Co(s)": [2.05, 2.07]}, "own_bonds_Å": {"C1–C3": 1.47, "C3–O4": 1.35, "C3–C5": 1.45, "C5–C7": 1.45, "C7–C8": 1.46, "C7–O11": 1.35}, "bader_charge_e": -1.79, "bader_charges_e": {"C1": -0.47, "C3": 0.54, "O4": -1.04, "C5": -0.11, "C7": 0.51, "C8": -0.26, "O11": -1.05}, "work_function_eV": {"clean": 5.21, "with_it": 4.84}, "d_band_centre_of_the_bonded_atoms_when_clean_eV": -1.39, "moment_of_the_cell_μB": {"clean": 106.89, "with_it": 104.22}, "largest_move_of_a_slab_atom_Å": 0.21, "wavenumbers_cm-1": "754i 145 162 218 260 288 298 308 325 391 417 471 550 584 609 627 680 710 816 855 913 930 985 1088 1186 1224 1262 1351 1383 1843 2867 2991 3021", "structure_Å": "C1 0.00 0.00 1.22; H2 1.37 -0.87 1.52; C3 -1.06 -0.86 1.77; O4 -0.91 -2.20 1.77; C5 -2.37 -0.27 1.94; H6 -2.39 0.77 2.28; C7 -3.65 -0.96 1.90; C8 -4.85 -0.15 1.83; H9 -4.80 0.84 2.31; H10 -5.78 -0.70 2.11; O11 -3.75 -2.30 1.71; Co(s) 1.31 -0.54 0.05; Co(s) 0.04 1.61 0.14; Co(s) -1.27 -0.45 -0.16; Co(s) 0.05 -2.69 0.08; Co(s) -3.70 -0.36 0.01; Co(s) -6.16 -0.50 0.02; Co(s) -4.91 -2.70 0.07; Co(s) -2.43 -2.75 0.18"}}, "doubts": ["Some of these results are doubtful; see the notes after them."], "notes_on_the_results": {"doubts": ["CH2C(O)CHC(CH)O* changes the cell's moment by -1.7 μB in rev-vdW-DF2, but by +0.5 in r²SCAN+rVV10, so their magnetic states may differ.", "CH2C(O)CHC(C)O* changes the cell's moment by -2.6 μB in rev-vdW-DF2, but by -0.3 in r²SCAN+rVV10, so their magnetic states may differ.", "The top changes the cell's moment by -2.7 μB in rev-vdW-DF2, but by -0.2 in r²SCAN+rVV10, so their magnetic states may differ."]}, "run_times": ["a search for a fragment's poses with the learned potential PET-MAD (75 atoms): 540 s on 16 vCPUs (Intel Xeon).", "a search for a step's saddles with the learned potential PET-MAD (75 atoms): 942 s on 16 vCPUs (AMD EPYC).", "rev-vdW-DF2 search for a saddle and its ends in our DFT code, with the learned potential PET-MAD choosing the steps, 2 runs (75 atoms): 571 to 1,696 s each on 16 vCPUs (AMD EPYC, Intel Xeon).", "rev-vdW-DF2 relaxation of a slab in our DFT code (64 atoms): 82 s on 16 vCPUs (Intel Xeon).", "rev-vdW-DF2 single point on a slab in our DFT code, with a search for lower electronic states, 3 runs (64 to 75 atoms): 138 to 294 s each on 16 vCPUs (AMD EPYC, Intel Xeon).", "r²SCAN+rVV10 single point on a slab in our DFT code, with a search for lower electronic states, 2 runs (64 to 75 atoms): 241 to 748 s each on 16 vCPUs (AMD EPYC, Intel Xeon).", "optB88-vdW single point on a slab in our DFT code, with a search for lower electronic states, 2 runs (64 to 75 atoms): 197 to 277 s each on 16 vCPUs (AMD EPYC, Intel Xeon).", "RPBE single point on a slab in our DFT code, with a search for lower electronic states, 2 runs (64 to 75 atoms): 124 to 302 s each on 16 vCPUs (AMD EPYC, Intel Xeon).", "searches for saddles and their ends with a learned potential, and not DFT (75 atoms): 16 s on one shared H100.", "rev-vdW-DF2 force constants of an adsorbate by finite differences in our DFT code, 2 runs (75 atoms): 522 to 1,526 s each on 16 vCPUs (AMD EPYC, Intel Xeon)."]}